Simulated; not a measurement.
{"formula": "AgBi(SeO4)2", "space_group": "I-4", "property": "electronic permittivity and Born charges", "method": {"name": "HSE06 perturbation theory, with the ions held, on the structure from r²SCAN", "program": "dft", "known_error": "In our tests of HSE06 on 19 crystals without moments, the electronic permittivity was typically 2% from the measured one, and at worst 35% too low."}, "notes": ["The indices and the reflectance, at normal incidence, hold well below the gap and above the vibrations, and the polarisability is by Clausius and Mossotti's relation. A single permittivity is a mean over directions, and the single index and the reflectance follow from the mean electronic permittivity. The principal indices are listed lowest first, and the birefringence is their spread.", "Tensors have x along a and y in the plane of a and b, and a Born tensor is that of the atom at its site's listed position, with a row for each direction of the field. An element's sites are numbered in the structure's order.", "The structure's stability wasn't tested in HSE06.", "The values leave out spin–orbit coupling.", "The remaining notes are on the crystal's structure and ground state.", "r²SCAN puts Cu's and Ag's filled d levels too high, so such a compound's gap is typically 0.8 to 1.5 eV too narrow, and can close.", "With spin–orbit coupling a gap in r²SCAN is usually too narrow, so it needn't be nearer the real one than the gap without."], "values": {"electronic_permittivity": 4.21, "refractive_index": 2.05, "principal_refractive_indices": [2.027, 2.066, 2.066], "birefringence": 0.039, "reflectance_below_the_gap": 0.119, "electronic_polarisability_Å3_per_formula_unit": 19.0, "electronic_permittivity_tensor": [[4.27, 0, 0], [0, 4.27, 0], [0, 0, 4.11]], "born_charges_e": [{"site": "Ag", "mean": 1.47, "tensor": [[1.51, 0, 0], [0, 1.51, 0], [0, 0, 1.39]]}, {"site": "Bi", "mean": 5.46, "tensor": [[5.52, 0.08, 0], [-0.08, 5.52, 0], [0, 0, 5.33]]}, {"site": "Se1", "mean": 4.1, "tensor": [[3.9, -0.58, 0], [0.58, 3.9, 0], [0, 0, 4.5]]}, {"site": "Se2", "mean": 4.02, "tensor": [[4.61, 0.32, 0], [-0.32, 4.61, 0], [0, 0, 2.84]]}, {"site": "O1", "mean": -1.9, "tensor": [[-1.31, -0.17, 0.1], [-0.44, -2.1, 0.96], [0.31, 1.07, -2.29]]}, {"site": "O2", "mean": -1.86, "tensor": [[-2.16, -1.13, -0.15], [-0.94, -2.2, -0.2], [-0.13, -0.18, -1.22]]}]}, "structure": {"cell": {"a": 5.12, "c": 11.748}, "sites": [["Ag", "2a", 0, 0, 0], ["Bi", "2c", 0, 0.5, 0.25], ["Se", "2b", 0, 0, 0.5], ["Se", "2d", 0, 0.5, 0.75], ["O", "8g", 0.1276, 0.2372, 0.4216], ["O", "8g", 0.1349, 0.7391, 0.8247]], "relaxed_in": "r²SCAN", "starting_structure": "a calculated one, made by putting other elements into a structure from the Materials Project or the Crystallography Open Database and relaxing it with the learned potential PET-OMat"}, "ground_state": {"method": "r²SCAN", "program": "dft", "energy_above_hull_meV_per_atom": 0, "magnetic_order": "none"}, "run_times": {"this_property": ["HSE06 single point (12 atoms, 32 k-points): 10 s on 16 vCPUs (AMD EPYC).", "HSE06 DFPT permittivity and Born charges with their ground state (12 atoms, 32 k-points, further k-points of its own for the field's response): 26 s on 16 vCPUs (AMD EPYC).", "Together these used 9.6 vCPU-minutes."]}}